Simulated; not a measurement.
{"fragment": "NH3", "formula": "H3N", "covered_by": "PhEt*, 3 in the cell, or 1.7 a nm²", "abbreviations": {"PhEt": "ethylbenzene, C8H10"}, "face": "Mo(110)", "about": "Part of a network of reactions for the thermal atomic layer deposition of Mo on itself. The slab was cut from the crystal at rev-vdW-DF2's lattice (a = 3.149 Å), and is 6.7 Å thick, with its lowest 50% of atoms held. In rev-vdW-DF2's tests of this slab with Cl, CO and an adatom, a finer k-mesh than the energies' moved an energy of adsorption by up to 0.03 eV (1.5%), a wider cell (where the site was the same) by 0.02 eV (0.8%), and more held layers by 0.02 eV (0.9%), where the percentages are of those energies' mean size. ", "method": "Plane-wave PAW DFT in our DFT code. rev-vdW-DF2 made the structures and vibrations, from starts that learned potentials proposed, and r²SCAN+rVV10, optB88-vdW and RPBE are single points on those structures. optB88-vdW is close kin to rev-vdW-DF2, so their agreement shows little. RPBE has no dispersion, so it binds large fragments too weakly, to the slab and to each other. A star marks what is adsorbed. Energies are electronic, with no zero-point energy unless they say so. PET-MAD ran with D3 dispersion. The slab is Mo100, with its lowest 50 atoms held, in a cell of 1.75 nm² by 25 Å, with a dipole correction. Its k-mesh is 2×2 shifted for structures and 3×3 for energies, which are extrapolated from a Gaussian smearing of 0.2 eV. Each energy had a search for lower electronic states. rev-vdW-DF2's also tested for a magnet, and the other methods have spin only where it found one. In a bond or a structure the slab's atoms are marked (s) and the layer's (l), and z is from the slab's highest atom under the layer alone. Atoms count as bonded within 1.22 times the sum of their covalent radii plus 0.1 Å, and hollows of different stacking aren't told apart. Wavenumbers are with the slab held still, so by the reduced mass the stretch of a bond to one of its atoms is too low, by up to about half where that atom is much the lighter. The layer is held still too, so the stretch of a heavy atom's bond to one of its light atoms can be several times too low. The layer's copies are spectators, and whatever the equation names is added to them. Every structure has that same count, which stay whole on the slab but are arranged anew, and its energy is taken against the layer alone, as its own search arranged it, which needn't be the lowest way. What is added can squeeze the spectators into the rest of a small cell, which can cost more than on a wide face at this coverage. Only a metal atom that is added, bare or in a complex, may bond to spectators, and not if one of its ligands is their like. Any other bond to one counts as another species, and so as another step. Whether such a layer would form, or last at a process's temperature, isn't tested here.", "the_layer_alone_in_rev-vdW-DF2": {"copies_by_their_bonds": {"C to 1 Mo (×3); C to 2 Mo (×2); C to 3 Mo": 3}}, "known_errors": ["Against 9 binding energies of H, O and small molecules on Ru, Rh and Ir, derived from measurements, the mean absolute error was 0.33 eV (29% of the mean size) in rev-vdW-DF2, 0.49 (43%) in r²SCAN+rVV10, 0.33 (29%) in optB88-vdW and 0.29 (25%) in RPBE. In rev-vdW-DF2, all of them were too strong. RPBE's error is mostly that of NH₃ and two alkanes, which it binds too weakly or not at all. In rev-vdW-DF2, 7 differences between them of over 0.2 eV (0.61 on average) were 25% off, and 100% had the right sign. So rev-vdW-DF2 missed our pass mark (0.2 eV and 25%, with differences under 50% off and 85% right in sign). Trends between faces are barely tested. No measured case had a halogen, a precursor or a large ligand, or was on Mo or a compound.", "That check is of clean faces. Among spectators only two values were checked, water's binding among O on Ru and CO's barrier to burning among O on Rh (with 0.44 of a layer, against the measured 0.5), and the mean absolute error was 0.18 eV (20% of the mean size) in rev-vdW-DF2, 0.33 (37%) in r²SCAN+rVV10, 0.18 (21%) in optB88-vdW and 0.27 (30%) in RPBE. These are too few for a pass.", "A lower arrangement may exist. A fragment that is no step's reactant has seldom had such a start.", "Of 161 random states and tops on covered faces, a search twice as long from another seed found one lower by over 0.1 eV for 29 (18%), by 1.12 eV at most, and only a higher one for 25. It found one for 1 of the 2 that had none.", "In 14 random cases with no spin in the narrower cells, VASP's r²SCAN+rVV10 gave the saddles' heights over their two ends within 0.008 eV of this program's on average (1.0% of their mean size), and 0.04 eV at worst."], "search": "The learned potential PET-MAD relaxed 56 starts, and then 32 changes to the lowest. Another learned potential relaxed the lowest again. DFT relaxed 4 of the proposed structures.", "reaction": "NH3(g) → NH3*", "its_energy_eV": {"covered": {"rev-vdW-DF2": -0.84, "r²SCAN+rVV10": -0.92, "optB88-vdW": -0.87, "RPBE": -0.28, "range": "0.64 eV, 88% of their mean size (0.08 eV without RPBE)", "signs": "agree"}, "clean": {"rev-vdW-DF2": -1.12, "r²SCAN+rVV10": -1.21, "optB88-vdW": -1.12, "RPBE": -0.67}}, "rise_from_the_clean_face_eV": {"rev-vdW-DF2": 0.27, "r²SCAN+rVV10": 0.29, "optB88-vdW": 0.25, "RPBE": 0.38, "range": "0.13 eV, 44% of their mean size (0.04 eV without RPBE)", "signs": "agree"}, "in_rev-vdW-DF2": {"bonded": "N to 1 Mo", "bonded_on_the_clean_face": "N to 1 Mo", "bonds_to_the_slab_Å": {"N1–Mo(s)": [2.31]}, "own_bonds_Å": {"N1–H2": 1.03, "N1–H3": 1.02, "N1–H4": 1.02}, "bader_charge_e": 0.02, "bader_charges_e": {"N1": -1.07, "H2": 0.36, "H3": 0.37, "H4": 0.37}, "work_function_eV": {"the_layer_alone": 3.58, "with_it": 3.35}, "wavenumbers_cm-1": "85 112 140 307 481 504 1095 1557 1575 3282 3402 3420", "to_the_nearest_spectators_Å": ["H3–H(l) 2.31", "H4–H(l) 2.96", "H2–H(l) 3.13"], "structure_Å": "N1 0.00 0.00 2.26; H2 -0.90 0.37 2.58; H3 0.16 -0.91 2.70; H4 0.74 0.65 2.56; Mo(s) 0.03 -0.06 -0.04; H(l) 0.00 -3.20 2.46; H(l) 3.68 0.41 2.41; H(l) -0.72 3.49 2.41"}, "notes": ["Some of the clean face's values are from a cell of another width."], "run_times": ["a search for a fragment's layers with the learned potential PET-MAD (226 atoms): 3,383 s on 16 vCPUs (AMD EPYC).", "anneals by molecular dynamics, and relaxations with a learned potential, and not DFT (154 atoms): 136 s on one shared H100.", "relaxations with a learned potential, and not DFT, 2 runs (154 to 158 atoms): 2 to 3 s each on one shared H100.", "rev-vdW-DF2 relaxation of a slab in our DFT code, 9 runs (154 to 158 atoms): 256 to 1,785 s each on 16 vCPUs (AMD EPYC, Intel Xeon).", "a run of our DFT code that needed more memory, 2 runs (154 to 158 atoms): 186 to 340 s each on 16 vCPUs (AMD EPYC).", "rev-vdW-DF2 single point on a slab in our DFT code, with a search for lower electronic states, 2 runs (154 to 158 atoms): 259 to 272 s each on 32 vCPUs (AMD EPYC).", "a search for a fragment's poses with the learned potential PET-MAD (104 atoms): 131 s on 16 vCPUs (Intel Xeon).", "a search for a fragment's poses among spectators with the learned potential PET-MAD (158 atoms): 411 s on 16 vCPUs (AMD EPYC).", "rev-vdW-DF2 single point on a slab in our DFT code, with a search for lower electronic states, 2 runs (154 atoms): 61 to 548 s each on 16 vCPUs (AMD EPYC).", "r²SCAN+rVV10 single point on a slab in our DFT code, with a search for lower electronic states, 2 runs (154 to 158 atoms): 332 to 340 s each on 16 vCPUs (AMD EPYC).", "optB88-vdW single point on a slab in our DFT code, with a search for lower electronic states, 2 runs (154 to 158 atoms): 117 to 132 s each on 16 vCPUs (AMD EPYC).", "RPBE single point on a slab in our DFT code, with a search for lower electronic states, 2 runs (154 to 158 atoms): 88 to 105 s each on 16 vCPUs (AMD EPYC).", "rev-vdW-DF2 force constants of an adsorbate by finite differences in our DFT code (158 atoms): 997 s on 16 vCPUs (AMD EPYC)."]}